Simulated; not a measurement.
{"formula": "Mg2Ge", "space_group": "Fm-3m", "property": "the elastic constants, and the bulk, shear and Young's moduli", "method": {"name": "small strains, starting from the crystal as relaxed in r²SCAN+D4", "program": "our DFT code", "run_in": "r²SCAN+D4", "as_run": ["Our DFT code strained the relaxed crystal, in r²SCAN+D4."], "in_general": "The cell is strained slightly along each independent direction, its atoms are relaxed, and the elastic constants are read from the stresses, in the ground state's own method and magnetic order. The moduli are Hill's means for a dense polycrystal at 0 K. They say how a perfect crystal gives at first, and nothing of when it yields or breaks. Our DFT code, VASP or ABINIT gives the forces and stresses, and our own scripts fit the constants to them. Outside our DFT code they also relax the atoms, and they correct VASP's stress for its cutoff."}, "notes": ["Our DFT code strained the relaxed crystal, in r²SCAN+D4."], "values": {"bulk_modulus_in_GPa": 57, "shear_modulus_in_GPa": 51, "Young's_modulus_in_GPa": 117}, "structure": {"cell": {"a": 6.347}, "sites": [["Mg", "8c", 0.25, 0.25, 0.25], ["Ge", "4a", 0, 0, 0]], "relaxed_in": "r²SCAN+D4", "starting_structure": "a measured one from the Crystallography Open Database"}, "notes_on_the_results": {"notes": ["Elastic constants in GPa (atoms relaxed under strains of about 1%): C₁₁ = 126, C₁₂ = 22.4, C₄₄ = 49.7.", "A polycrystal, by Hill's mean: bulk modulus 57.1 GPa, shear modulus 50.7 GPa, Young's modulus 117 GPa, Poisson's ratio 0.16.", "A scan of these strained cells with the program dftd4 found no sharp step in D4."]}, "run_times": {"this_calculation": ["Our DFT code, r²SCAN+D4 relaxation in a fixed cell for the elastic constants, 3 runs (3 atoms, 9×9×9 k-mesh): from 4 s (1 step) to 16 s (3 steps) on 4 vCPUs (Intel Xeon), summing to 31 s.", "dftd4, D4 dispersion coefficients under strain (3 atoms): 1 s on 4 vCPUs (Intel Xeon).", "Together these used 2.1 vCPU-minutes."]}}